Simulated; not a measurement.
{"formula": "La6As3SeS2", "space_group": "C2/m", "property": "orbital make-up of the electronic states", "method": {"name": "r²SCAN+rVV10, with Löwdin's projections of the states", "program": "our DFT code", "known_error": "In our tests on 61 crystals, our DFT code and VASP agreed within 0.05 eV on a centre and 1 point on a share nine times in ten, but another choice of orbitals often changes a share by 10 to 60% of itself, and typically moves a centre by 0.1 eV, or by 0.3 for an early metal's d and 0.7 for a metal's p."}, "notes": ["Our DFT code projects the states on free atoms' orbitals, made orthogonal by Löwdin's method, and our own script averages over energy, so counts and shares are approximate.", "A shell's centre is the mean energy of the middle 80% of its filled states, over all its element's atoms, and its marks are the means around their 10% and 90% points. Its count includes its share of the bonds, so a formally empty shell has one too.", "Energies are from the Fermi level, and states are counted down to −12 eV, or −17 for La 5d, As 4s, As 4p, Se 4p and S 3p. A shell may have gaps between its marks, so its centre is a mean and needn't be a level. Weight in a distant band can pull a mark far out, and the centre too.", "Densities of states are of both spins, and are converged to about 5%, except beside narrow peaks and in dips. Those at the Fermi level are averaged over about 0.1 eV, so beside a steep edge they take in its tail.", "The rest of the states lies in shells that aren't named, such as most elements' outer s, or in no orbital, as between the atoms. Most metals' empty p shells aren't projected on, so their neighbours' counts and shares take in part of that weight.", "The d shell of La is wide enough to take in part of the neighbours' states, so its weight in the filled states and at the Fermi level can be too high.", "The f shell of La is empty in the free atom, so its count is mixed in from other states, and its weight in the filled states and at the Fermi level depends much on the projection.", "These states are calculated without spin–orbit coupling, which would split Se 4p."], "values": {"filled_shells": {"La 5d": {"electrons_per_atom": 2.0, "centre_eV": null, "lower_mark_eV": null, "upper_mark_eV": -0.4}, "La 4f": {"electrons_per_atom": 0.2, "centre_eV": -2.37, "lower_mark_eV": -4.9, "upper_mark_eV": -0.2}, "As 4s": {"electrons_per_atom": 1.4, "centre_eV": -10.53, "lower_mark_eV": -10.6, "upper_mark_eV": -10.5}, "As 4p": {"electrons_per_atom": 3.7, "centre_eV": -2.56, "lower_mark_eV": -3.3, "upper_mark_eV": -2.1}, "Se 4p": {"electrons_per_atom": 4.5, "centre_eV": -4.28, "lower_mark_eV": -4.8, "upper_mark_eV": -3.1}, "S 3p": {"electrons_per_atom": 4.6, "centre_eV": -4.47, "lower_mark_eV": -4.9, "upper_mark_eV": -3.5}}, "states_at_the_fermi_level_per_eV_per_atom": 0.38, "mean_states_per_eV_per_atom_in_ranges_from_the_fermi_level": {"−1.5 to 0 eV": 0.17, "−0.3 to 0 eV": 0.33, "0 to 0.3 eV": 0.41, "0 to 1.5 eV": 0.74}, "shares_at_the_fermi_level_percent": {"La 5d": 74, "La 4f": 14, "As 4p": 5, "S 3p": 2, "Se 4p": 1, "the rest": 4}, "states_at_the_fermi_level_per_eV_per_atom_of_its_element": {"La 5d": 0.56, "La 4f": 0.1, "As 4s": 0.001, "As 4p": 0.074, "Se 4p": 0.059, "S 3p": 0.051}}, "structure": {"cell": {"a": 18.65, "b": 4.291, "c": 8.559, "beta": 102.85}, "sites": [["La", "4i", 0.1672, 0, 0.0822], ["La", "4i", 0.169, 0, 0.5859], ["La", "4i", 0.4991, 0, 0.2441], ["As", "2a", 0, 0, 0], ["As", "4i", 0.3342, 0, 0.6672], ["Se", "2c", 0, 0, 0.5], ["S", "4i", 0.3328, 0, 0.1662]], "relaxed_in": "r²SCAN+rVV10", "starting_structure": "a calculated one from the Alexandria database"}, "ground_state": {"method": "r²SCAN+rVV10", "program": "our DFT code", "energy_above_hull_meV_per_atom": 5, "magnetic_order": "none"}, "notes_on_the_results": {"notes": ["Part of La 5d lies far down, among the s bands, which pull its lower mark down to −8.9 eV, and can pull its centre too, which comes out at −3.19 eV, so neither is given as a value.", "Within 1.5 eV of the Fermi level the density of states, per eV and atom and averaged over about 0.1 eV, is highest (1.50) at the upper end of that range. Unaveraged, it is under 0.002, as in a gap or a very light band, from about −1.77 to −1.32 eV."]}, "run_times": {"this_property": ["Our DFT code, r²SCAN+rVV10 single point with density of states (12 atoms, 405 k-points, 2,048-point k-mesh for the density of states): 1.7 min on 16 vCPUs (AMD EPYC)."]}}